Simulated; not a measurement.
{"formula": "Ca6Pb2NCl", "space_group": "Fm-3m", "property": "orbital make-up of the electronic states", "method": {"name": "r²SCAN+rVV10, with Löwdin's projections of the states", "program": "our DFT code", "known_error": "In our tests on 61 crystals, our DFT code and VASP agreed within 0.05 eV on a centre and 1 point on a share nine times in ten, but another choice of orbitals often changes a share by 10 to 60% of itself, and typically moves a centre by 0.1 eV, or by 0.3 for an early metal's d and 0.7 for a metal's p."}, "notes": ["Our DFT code projects the states on free atoms' orbitals, made orthogonal by Löwdin's method, and our own script averages over energy, so counts and shares are approximate.", "A shell's centre is the mean energy of the middle 80% of its filled states, over all its element's atoms, and its marks are the means around their 10% and 90% points. Its count includes its share of the bonds, so a formally empty shell has one too.", "What a shell has below the lowest energy that is counted, as in the 2s bands of N, O and F, is left out, so its count can be short.", "Energies are from the valence-band top, and states are counted down to −12 eV, or −17 for Pb 6s. A shell may have gaps between its marks, so its centre is a mean and needn't be a level. Weight in a distant band can pull a mark far out, and the centre too.", "The shares of the highest filled and the lowest empty state are means over any states that are degenerate with them. Those within 0.3 eV can differ, since a flatter band nearby can outweigh that state.", "The rest of the states lies in shells that aren't named, such as most elements' outer s, or in no orbital, as between the atoms. Most metals' empty p shells aren't projected on, so their neighbours' counts and shares take in part of that weight.", "The empty d shell of Ca is projected on for the shares, and not for the counts.", "The d shell of Ca is wide enough to take in part of the neighbours' states, so its weight in the filled states can be too high.", "These states are calculated without spin–orbit coupling, which would split Pb 6p, and could mix or swap the make-up of the band edges.", "The remaining notes are on the crystal's structure and ground state.", "Without spin–orbit coupling, the gap in r²SCAN+rVV10 of a compound of Pb, Bi or Po can be far wider than the real one, as it is in PbTe and Bi₂Te₃.", "With spin–orbit coupling a gap in r²SCAN+rVV10 is usually too narrow, so it needn't be nearer the real one than the gap without."], "values": {"filled_shells": {"Pb 6s": {"electrons_per_atom": 1.8, "centre_eV": -8.33, "lower_mark_eV": -8.6, "upper_mark_eV": -7.3}, "Pb 6p": {"electrons_per_atom": 4.4, "centre_eV": -1.55, "lower_mark_eV": -2.5, "upper_mark_eV": -0.8}, "N 2p": {"electrons_per_atom": 4.9, "centre_eV": -3.37, "lower_mark_eV": -3.5, "upper_mark_eV": -2.6}, "Cl 3p": {"electrons_per_atom": 5.7, "centre_eV": -7.79, "lower_mark_eV": -8.0, "upper_mark_eV": -7.6}}, "shares_within_0.3_eV_of_the_valence_band_top_percent": {"Pb 6p": 72, "Ca 3d": 21, "Cl 3p": 1, "N 2p": 1, "the rest": 6}, "shares_within_0.3_eV_of_the_conduction_band_bottom_percent": {"Ca 3d": 79, "Pb 6p": 5, "Pb 6s": 1, "the rest": 15}, "shares_of_the_highest_filled_state_percent": {"Pb 6p": 91, "Ca 3d": 2, "Cl 3p": 2, "N 2p": 1, "the rest": 4}, "shares_of_the_lowest_empty_state_percent": {"Ca 3d": 83, "the rest": 17}}, "structure": {"cell": {"a": 10.133}, "sites": [["Ca", "24e", 0.2317, 0, 0], ["Pb", "8c", 0.25, 0.25, 0.25], ["N", "4a", 0, 0, 0], ["Cl", "4b", 0.5, 0.5, 0.5]], "relaxed_in": "r²SCAN+rVV10", "starting_structure": "a calculated one from the Alexandria database"}, "ground_state": {"method": "r²SCAN+rVV10", "program": "our DFT code", "energy_above_hull_meV_per_atom": 4, "magnetic_order": "none"}, "run_times": {"this_property": ["Our DFT code, r²SCAN+rVV10 single point with density of states, 2 runs (10 atoms, 5×5×5 k-mesh, 10×10×10 k-mesh for the density of states): 7 to 13 s each on 16 vCPUs.", "Of these, the runs added for the analysis of the shells (methods run: r²SCAN+rVV10) used 1.9 vCPU-minutes.", "Of these, the runs added for the analysis of the band edges (methods run: r²SCAN+rVV10) used 3.5 vCPU-minutes.", "A calculation may also rest on runs that weren't added for it."]}}